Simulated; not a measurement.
{"formula": "Zr3FeIr2ZnAl2", "space_group": "Amm2", "property": "relaxed structure and formation energy", "method": {"name": "r²SCAN", "program": "dft", "known_error": "On magnetic metals in our tests, it missed measured formation enthalpies by 0.08 eV per atom and volumes by 2% on average. Its competing phases and elements may have used any of our builds. Put on one zero, their energies agreed within 0.13 meV per atom in nine of ten, but about one magnetic run in fifty ended in another state."}, "notes": ["A learned potential took the relaxation's first steps, and DFT finished it. No distortion of lower symmetry was looked for, except any that an order of spins or orbitals brings, so the crystal may be unstable against one.", "The values with spin–orbit coupling rest on a further run, with no atom moved and the spins started along c. All the others leave it out.", "The hull is built from a list of measured and predicted phases of these elements, in the same method. Most of those were relaxed by a learned potential and then loosely by DFT, which in a few left the potential's cell as it was.", "In our tests the cohesive energies of 22 transition metals missed by 0.4 eV per atom on average, and a compound carries its elements' errors in proportion.", "The states at the Fermi level are averaged over about 0.1 eV.", "A label such as Zr1 counts that element's sites, in the structure's order.", "Our list of phases has no other structure of this formula, so none was compared.", "r²SCAN puts the magnetic metals Cr, Fe and Co too low in energy beside many of their compounds, so one that has been made can seem unstable, most of all where that element is among its competing phases. In our tests, the formation energies of CoSb, Co₂P, Zr₂Co, HfCo₂, FeGe, FeSi and Cr₃Si lay about 0.1 to 0.2 eV per atom above measured ones, but those of Pt's alloys with Cr or Fe (CrPt₃, FePt, FePt₃ and Fe₃Pt) lay about as far below.", "r²SCAN can give a metal moments that are too large, or that the real one lacks, and can choose the wrong order."], "structure": {"cell": {"a": 3.259, "b": 12.687, "c": 7.327}, "sites": [["Zr", "2a", 0, 0, 0], ["Zr", "4d", 0, 0.1937, 0.4081], ["Fe", "2a", 0, 0, 0.6129], ["Ir", "4e", 0.5, 0.1695, 0.1023], ["Zn", "2b", 0.5, 0, 0.3371], ["Al", "4e", 0.5, 0.1332, 0.7396]], "relaxed_in": "r²SCAN", "before_relaxation": {"source": "a calculated one from the Open Quantum Materials Database", "space_group": "Amm2", "cell": {"a": 3.51, "b": 12.235, "c": 7.112}, "sites": [["Zr", "2a", 0, 0, 0], ["Zr", "4d", 0, 0.1981, 0.3962], ["Fe", "2a", 0, 0, 0.6018], ["Ir", "4e", 0.5, 0.1696, 0.0915], ["Zn", "2b", 0.5, 0, 0.345], ["Al", "4e", 0.5, 0.124, 0.7232]]}}, "values": {"formation_energy_eV_per_atom": -0.672, "energy_above_hull_meV_per_atom": 119, "cohesive_energy_eV_per_atom": 5.63, "band_gap_eV": 0.0, "states_at_fermi_level_per_eV_per_atom": 0.65, "unenhanced_sommerfeld_coefficient_mJ_per_K2_per_mol_of_atoms": 1.54, "density_g_per_cm3": 9.13, "volume_Å3_per_atom": 16.83, "magnetic_order": "antiferromagnetic", "kind_of_order_is_decided_in_this_method": true, "net_moment_μB_per_formula_unit": 0.0, "formation_energy_with_spin_orbit_eV_per_atom": -0.67, "band_gap_with_spin_orbit_eV": 0.0, "states_at_fermi_level_with_spin_orbit_per_eV_per_atom": 0.67, "dimensions_of_bonding": 3, "is_polar": true, "nearest_neighbours_Å": {"Fe–Al": 2.52, "Fe–Zn": 2.6, "Ir–Al": 2.7, "Zr–Ir": 2.77}, "neighbours": {"Zr1": "4 Ir at 2.80 Å, 1 Fe at 2.84 Å, 2 Zn at 2.96 Å, 4 Al at 3.03 Å and 2 Zr at 3.26 Å", "Zr2": "4 Ir (2 at 2.77 and 2 at 2.79 Å), 1 Fe at 2.88 Å, 2 Zn at 2.99 Å, 4 Al (2 at 3.00 and 2 at 3.02 Å) and 2 Zr at 3.26 Å", "Fe": "4 Al at 2.52 Å, 2 Zn at 2.60 Å and 3 Zr (1 at 2.84 and 2 at 2.88 Å)", "Ir": "2 Al at 2.70 Å, 1 Zn at 2.75 Å, 6 Zr (2 at 2.77, 2 at 2.79 and 2 at 2.80 Å) and 2 Ir at 3.26 Å", "Zn": "2 Fe at 2.60 Å, 2 Ir at 2.75 Å, 6 Zr (2 at 2.96 and 4 at 2.99 Å) and 2 Zn at 3.26 Å", "Al": "2 Fe at 2.52 Å, 2 Ir at 2.70 Å, 6 Zr (2 at 3.00, 2 at 3.02 and 2 at 3.03 Å) and 2 Al at 3.26 Å"}, "shortest_distances_of_other_pairs_Å": {"Fe–Fe": 3.26, "Zn–Al": 3.4}, "lowest_mixture_of_other_formulas": [{"formula": "Zr6Ir5Al7", "space_group": "P6_3/mcm", "share_of_atoms": 0.571, "formation_energy_eV_per_atom": -1.01, "structure_is_by_analogy": true}, {"formula": "ZrIrZn", "space_group": "Cmcm", "share_of_atoms": 0.191, "formation_energy_eV_per_atom": -0.81, "structure_is_from": "Alexandria"}, {"formula": "ZrFe2", "space_group": "Fd-3m", "share_of_atoms": 0.167, "formation_energy_eV_per_atom": -0.199, "structure_is_from": "the Materials Project"}, {"formula": "ZrZn2", "space_group": "Fd-3m", "share_of_atoms": 0.071, "formation_energy_eV_per_atom": -0.374, "structure_is_from": "the Materials Project"}], "energy_above_that_mixture_meV_per_atom": 119}, "notes_on_the_results": {"notes": ["The formation energy is relative to ω-Zr (lower in r²SCAN than its usual form), ferromagnetic bcc Fe, fcc Ir, hcp Zn and fcc Al."]}, "run_times": {"relaxation_and_ground_state": ["The learned potential PET-OMat, first guess at the structure, which DFT may not use (9 atoms): 7 s on 4 vCPUs (Intel Xeon).", "r²SCAN single point, 11 runs (9 atoms): from 23 s (64 k-points, spin-polarised) to 66 s (270 k-points, spin-polarised, light settings) on 4 vCPUs (Intel Xeon), summing to 9.2 min.", "r²SCAN single point, 22 runs (spin-polarised): from 11 s (18 atoms, 144 k-points, light settings) to 2.5 min (36 atoms, 240 k-points) on 16 vCPUs, summing to 22 min.", "r²SCAN relaxation, 8 runs (spin-polarised): from 36 s (18 atoms, 128 k-points, 6 steps) to 18 min (36 atoms, 72 k-points, 13 steps) on 16 vCPUs, summing to 37 min.", "r²SCAN single point with band energies (36 atoms, 240 k-points, bands at 125 k-points, spin-polarised): 9.0 min on 16 vCPUs (Intel Xeon).", "r²SCAN single point with density of states (36 atoms, 50 k-points, 400-point k-mesh for the density of states, spin-polarised): 6.1 min on 16 vCPUs (Intel Xeon).", "r²SCAN+SOC single point with density of states (36 atoms, 50 k-points, 400-point k-mesh for the density of states): 7.0 min on 16 vCPUs (AMD EPYC).", "Together these used 22 vCPU-hours."]}}